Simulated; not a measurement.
{"formula": "TaRuSb", "space_group": "F-43m", "property": "point defect", "of": {"defect": "Ru vacancy"}, "method": {"name": "HSE06 supercell at one k-point, with the atoms held where r²SCAN left them after a search in PBEsol, and corrected for its size", "program": "VASP 6.6.1, with our DFT code for the band gap and the permittivities, and pydefect 0.10.1 for the correction", "known_error": "This sort of defect wasn't checked systematically, but donors' levels deeper than 0.1 eV were 0.3 eV from measured ones on average, and anion vacancies' 0.5 eV."}, "notes": ["Charges from +2 to −2 were calculated, in a supercell of 48 atoms whose images lie 10.7 Å apart. There, at one mean-value k-point, away from Γ, VASP relaxed eight defect structures with PBEsol, and then, with r²SCAN, the best at each charge that the defect held. A relaxation stops, often at its first step in the second functional, once it is predicted to gain under 4 meV more in the first or 8 meV in the second, and that gain is counted. One that runs out of steps may have up to 50 meV left. The size correction (after Kumagai and Oba) uses a static permittivity of 30."], "caution": "Some of these results are doubtful; see the notes after them.", "structure": {"cell": {"a": 6.153}, "sites": [["Ta", "4a", 0, 0, 0], ["Ru", "4c", 0.25, 0.25, 0.25], ["Sb", "4b", 0.5, 0.5, 0.5]], "relaxed_in": "r²SCAN", "starting_structure": "a calculated one from the Materials Project"}, "values": {"host_band_gap_eV": 1.29, "stable_charges": [2, 1, 0], "further_charges_may_be_stable": true, "transition_levels": [{"charges": "+2/+1", "above_valence_band_eV": null, "below_conduction_band_eV": null}, {"charges": "+1/0", "above_valence_band_eV": null, "below_conduction_band_eV": null}]}, "ground_state": {"method": "r²SCAN", "program": "our DFT code", "energy_above_hull_meV_per_atom": 0, "magnetic_order": "none"}, "notes_on_the_results": {"notes": ["VASP then ran HSE06 on two of the defect's structures and on the perfect cell, with the atoms held. Those are the states that were stable in r²SCAN or might become so, and the hybrid hasn't tested any other charge. The valence-band top is the perfect cell's highest level, moved by r²SCAN's step from its k-point to the true top, and the gap of 1.3 eV is HSE06's by our DFT code. These values leave out spin–orbit coupling, which narrows the ground state's gap by 0.03 eV.", "A carrier is widely spread in the hybrid. In so small a cell its exchange with itself and the size correction then make its level too deep, so that isn't settled.", "As the Fermi level rises through the gap, the defect's charge goes from +2 to +1, then 0. (+2/+1) isn't settled, and came out 1.16 eV above the valence-band top and 0.14 eV below the conduction-band bottom. (+1/0) isn't settled: at a charge of 0, a further electron may well be held like the one before it, but this method can't show by how much. It isn't known whether the defect can turn negative.", "Counting from the valence-band top, the study from r²SCAN's energies, in the same gap, has (+2/+1) shallow, about 0.02 eV from the conduction-band bottom by a hydrogen-like model; (+1/0) shallow, under 0.01 eV from the conduction-band bottom by a hydrogen-like model.", "At a charge of +1, with one unpaired electron and 50% of the atoms' spin on four Ta and two Ru, its 4 nearest Ta (at first 2.66 Å away) move about 0.05 Å inwards, and its 4 nearest Sb (at first 2.66 Å away) move about 0.1 Å inwards. At a charge of +2, its 4 nearest Ta (at first 2.66 Å away) move by under 0.05 Å on average, and its 4 nearest Sb (at first 2.66 Å away) move about 0.1 Å inwards.", "At a charge of +1 a carrier has a wide orbital, which in so small a cell gains up to 0.14 eV too much by exchange with itself, so it may be bound that much less.", "The remaining notes are on the crystal's structure and ground state.", "Without spin–orbit coupling, a narrow gap in r²SCAN of a compound of Sb, Te, Hg or Tl can be too wide as well as too narrow."]}, "run_times": {"this_property": ["Our DFT code, r²SCAN single point (3 atoms, 6×6×6 k-mesh): 5 s on 4 vCPUs (AMD EPYC).", "Our DFT code, HSE06 single point with band energies (3 atoms, 6×6×6 k-mesh, bands at 3 k-points): 19 s on 16 vCPUs (AMD EPYC).", "Our DFT code, r²SCAN single point with band energies (3 atoms, 7×7×7 k-mesh, bands at 4 k-points): 5 s on 4 vCPUs (AMD EPYC).", "Our DFT code, r²SCAN DFPT Γ-point phonons, permittivity and Born charges with their ground state (3 atoms, 6×6×6 k-mesh, further k-points of its own for the field's response): 13 s on 4 vCPUs (AMD EPYC).", "pydefect, finite-size charge corrections, 9 runs: 2 to 4 s each on 4 vCPUs, summing to 26 s.", "Its runs, timed or not, include those on the perfect crystal, and the semilocal search for the defect's structures."]}}